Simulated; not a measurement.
{"formula": "Ba2MnF6", "space_group": "P-3m1", "property": "band gap and magnetic moments under pressure", "method": {"name": "r²SCAN+U (U = 1.7 eV on Mn), from cells of slightly less and more volume with the shape and atoms relaxed, at 0 K", "program": "dft", "known_error": "In our tests of r²SCAN on nine mostly stiff crystals without moments, the gap's dE/d ln V was on average 1.0 eV from the measured one and its dE/dP 7 meV per GPa, though a soft crystal's error per GPa can be many times that, and those tests say nothing of a magnet's slopes."}, "notes": ["The remaining notes are on the crystal's structure and ground state.", "In our tests on five chlorides and bromides, the gap in r²SCAN with a U was up to 1.5 eV too narrow. We have tested no fluoride, whose gap may be several eV too narrow.", "r²SCAN+U can choose the wrong magnetic order, or give one to a crystal that really has none."], "caution": "Some of these results are doubtful; see the notes after them.", "values": {"gap_slope_with_pressure_meV_per_GPa": 40.8, "gap_slope_with_log_volume_eV": -3.06, "least_direct_gap_slope_with_log_volume_eV": -3.07, "log_moment_slope_with_log_volume": 0.0, "hydrostatic_bulk_modulus_GPa": 75.0}, "structure": {"cell": {"a": 5.949, "c": 4.426}, "sites": [["Ba", "2d", "1/3", "2/3", 0.2677], ["Mn", "1a", 0, 0, 0], ["F", "6i", 0.1768, 0.8232, 0.7619]], "relaxed_in": "r²SCAN+U (U = 1.7 eV on Mn)", "starting_structure": "a calculated one from the Alexandria database"}, "ground_state": {"method": "r²SCAN+U", "program": "dft", "energy_above_hull_meV_per_atom": 12, "band_gap_eV": 4.94, "magnetic_order": "antiferromagnetic", "kind_of_order_is_decided_in_this_method": false}, "notes_on_the_results": {"notes": ["With 2% less and more volume (steps of 0.02 in ln V), and the shape and atoms relaxed, in the same magnetic order, the pressure changes by +1.57 and −1.43 GPa, which is a bulk modulus of 75.0 GPa. Each 1% of volume changes a by 0.39% and c by 0.21%.", "The r²SCAN+U gap changes by +62 meV when squeezed and by −60 meV when stretched, so dE/d ln V is −3.06 eV and dE/dP is 40.8 meV per GPa.", "The gap stays direct, so the least direct gap has nearly the same slope.", "The integral of the spin density's size, which is 0.56 μB per atom, changes by 0.00% when squeezed and by 0.00% when stretched, so d ln m/d ln V is 0.00.", "A small strain leads to a lower energy, so the structure may be unstable, and these results are for it with its symmetry kept.", "The remaining notes are on the crystal's structure and ground state.", "The magnetic order is undecided, since the lowest states are too close to rank with confidence.", "The gap depends on the order: in r²SCAN+U and on the same k-points, another state, with a net moment of 5.0 μB per formula unit, has a gap that is 0.17 eV narrower."]}, "run_times": {"this_property": ["r²SCAN+U relaxation in a fixed cell, 7 runs (18 atoms, 160 k-points, spin-polarised): from 20 s (2 steps) to 35 s (4 steps) on 16 vCPUs, summing to 3.2 min.", "r²SCAN+U single point with band energies, 3 runs (18 atoms, 160 k-points, spin-polarised): from 25 s (bands at 59 k-points) to 27 s (bands at 58 k-points) on 16 vCPUs (AMD EPYC), summing to 78 s.", "Together these used 72 vCPU-minutes."]}}